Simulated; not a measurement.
{"formula": "CoSb2", "space_group": "P2_1/c", "property": "optical response and colour of a metal", "method": {"name": "r²SCAN", "program": "dft", "known_error": "In our tests on 21 metals, its reflectance near 633 nm missed the measured one by 4 percentage points in the median, but by 19 to 28 in copper, TiN and AuAl₂, and in an earlier test by 38 in VN."}, "notes": ["The spectrum is that of independent particles, without local fields or spin–orbit coupling. The free electrons' damping isn't calculated, but taken as 0.1 eV. The transitions between bands are smeared by 0.1 eV, and their lifetimes, which would smooth peaks and dips, are left out.", "A reflectance is a flat surface's at normal incidence, and the colour is that of its mirror reflection in daylight. They and ε are means over polarisations. The film is free-standing and has that mean ε, and the sunlight is AM1.5G. The sphere is far smaller than the wavelength, and a value for a range is a mean over photon energy.", "The remaining notes are on the crystal's structure and ground state.", "r²SCAN puts the magnetic metals Cr, Fe and Co too low in energy beside many of their compounds, so one that has been made can seem unstable, most of all where that element is among its competing phases."], "values": {"unscreened_plasma_energy_of_free_electrons_eV": null, "polarisation_of_plasmon_and_onset": "none, as they are those of the mean ε", "lowest_plasmon_eV": null, "interband_onset_eV": 0.3, "reflectance_percent": {"450 nm": 58, "550 nm": 55, "633 nm": 54, "650 nm": 54}, "permittivity_at_633_nm": {"ε1": 24, "ε2": 26}, "interband_ε2": {"0.5 eV": 3.9, "0.75 eV": 16, "1 eV": 19, "1.25 eV": 20, "1.5 eV": 19, "2 eV": 27, "3 eV": 31, "5 eV": 9.9}, "colour_CIELAB": {"L*": 79, "a*": 0, "b*": -2, "C*": 2}, "sunlight_absorbed_by_an_opaque_piece_percent": 46, "daylight_through_a_10_nm_film_percent": 13, "width_of_hyperbolic_range_eV": 0.0, "absorption_of_a_small_sphere_in_water_um2_per_um3": {"400 to 700 nm": 6.3, "700 to 1350 nm": 2.2}, "mean_interband_ε2_from_800_to_2500_nm": 17}, "structure": {"cell": {"a": 6.491, "b": 6.38, "c": 6.527, "beta": 116.97}, "sites": [["Co", "4e", 0.2307, 0, 0.2195], ["Sb", "4e", 0.1514, 0.6429, 0.3344], ["Sb", "4e", 0.3526, 0.1393, 0.6313]], "relaxed_in": "r²SCAN", "starting_structure": "a calculated one from the Materials Project"}, "ground_state": {"method": "r²SCAN", "program": "dft", "energy_above_hull_meV_per_atom": 36, "magnetic_order": "none"}, "notes_on_the_results": {"notes": ["In this method it is a semimetal, whose few free carriers depend on how the Fermi level is smeared. Their plasma energy comes out about 1.1 eV (1.3 at 13° from c, 1.0 at 14° from a and 0.9 along b), which is too rough to count as a value, and the plasmon gets none either.", "Up to 8 eV, the mean ε₂ of the transitions between bands has a local peak of 34 at 2.6 eV. It first reaches 1 at 0.30 eV.", "At 633 nm, depending on the polarisation, the reflectance runs from 50 to 57%, a contrast of 7 points.", "The absorption of a small sphere of it in water has no strong, clear peak between 0.5 and 5 eV, but rises to 50 μm² per μm³ by 5 eV. The sphere's plasmon needs ε₁ near −3.5 and a small ε₂.", "From 3.04 eV to 3.39 eV, ε₁ is negative for one polarisation and positive for another. But to count as hyperbolic it has to be larger in size than ε₂ in both, and no such range is 0.05 eV wide. Within that stretch it comes nearest at 3.25 eV, where ε is −4.7 + 29i along b and 5.1 + 31i at 27° from a."]}, "run_times": {"this_property": ["r²SCAN single point with independent-particle optics (12 atoms, 256 k-points, 90 empty bands): 67 min on 16 vCPUs (AMD EPYC)."]}}